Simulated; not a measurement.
{"formula": "GaAl4Sb5", "space_group": "Imm2", "property": "shifts of the vibrations at Γ with pressure", "method": {"name": "harmonic modes at Γ, from force constants by displacements in r²SCAN+rVV10, in cells with 2% less and more volume, with the shape and atoms relaxed", "program": "The DFT code, with our own scripts for the modes and their slopes", "known_error": "In our tests on 14 insulators without moments, half of 62 measured slopes, all under 10 cm⁻¹ per GPa, were met within 0.4, and nine in ten within 1.1."}, "notes": ["A Grüneisen parameter is −d ln ν/d ln V, and a slope is that times the frequency over the bulk modulus, both at zero pressure and 0 K.", "In our tests, two codes' Grüneisen parameters differed by up to 0.15 for lines above 170 cm⁻¹, and mostly by up to 0.4 for those from 90 to 150, and none under 90 was compared. For a line near 90 cm⁻¹ that pressure softens fast, they were −5.9 and −4.4.", "Polar modes are taken at their transverse frequencies.", "The values leave out spin–orbit coupling.", "The remaining notes are on the crystal's structure and ground state.", "The gap in r²SCAN+rVV10 is typically 20 to 30% too narrow, by our tests.", "With spin–orbit coupling a gap in r²SCAN+rVV10 is usually too narrow, so it needn't be nearer the real one than the gap without."], "values": {"highest_mode_slope_cm-1_per_GPa": 6.4, "highest_mode_gruneisen_parameter": 1.12, "least_gruneisen_parameter_of_modes_from_50_cm-1": -1.6, "modes": [{"frequency_cm-1": 53, "symmetry": "B1", "allowed_in": "Raman and infrared", "gruneisen_parameter": -0.6, "slope_cm-1_per_GPa": -0.6, "kinetic_energy_and_motion": "Sb 71%, Ga 21%"}, {"frequency_cm-1": 57, "symmetry": "A2", "allowed_in": "Raman", "gruneisen_parameter": -0.6, "slope_cm-1_per_GPa": -0.6, "kinetic_energy_and_motion": "Sb 83%, Al 17%"}, {"frequency_cm-1": 66, "symmetry": "B1", "allowed_in": "Raman and infrared", "gruneisen_parameter": -1.5, "slope_cm-1_per_GPa": -1.7, "kinetic_energy_and_motion": "Sb 77%"}, {"frequency_cm-1": 69, "symmetry": "A2", "allowed_in": "Raman", "gruneisen_parameter": -1.6, "slope_cm-1_per_GPa": -1.9, "kinetic_energy_and_motion": "Sb 83%, Al 17%"}, {"frequency_cm-1": 75, "symmetry": "A1", "allowed_in": "Raman and infrared", "gruneisen_parameter": 0.0, "slope_cm-1_per_GPa": 0.0, "kinetic_energy_and_motion": "Sb 74%, Ga 16%"}, {"frequency_cm-1": 80, "symmetry": "B2", "allowed_in": "Raman and infrared", "gruneisen_parameter": 0.1, "slope_cm-1_per_GPa": 0.1, "kinetic_energy_and_motion": "Sb 80%"}, {"frequency_cm-1": 88, "symmetry": "B2", "allowed_in": "Raman and infrared", "gruneisen_parameter": -0.5, "slope_cm-1_per_GPa": -0.8, "kinetic_energy_and_motion": "Sb 73%, Ga 17%"}, {"frequency_cm-1": 93, "symmetry": "A1", "allowed_in": "Raman and infrared", "gruneisen_parameter": -0.5, "slope_cm-1_per_GPa": -0.9, "kinetic_energy_and_motion": "Sb 83%, Al 16%"}, {"frequency_cm-1": 114, "symmetry": "B2", "allowed_in": "Raman and infrared", "gruneisen_parameter": 1.0, "slope_cm-1_per_GPa": 1.9, "kinetic_energy_and_motion": "Sb 87%"}, {"frequency_cm-1": 115, "symmetry": "A1", "allowed_in": "Raman and infrared", "gruneisen_parameter": 1.0, "slope_cm-1_per_GPa": 2.1, "kinetic_energy_and_motion": "Sb 90%"}, {"frequency_cm-1": 148, "symmetry": "B2", "allowed_in": "Raman and infrared", "gruneisen_parameter": 1.2, "slope_cm-1_per_GPa": 3.0, "kinetic_energy_and_motion": "Sb 99%"}, {"frequency_cm-1": 149, "symmetry": "A1", "allowed_in": "Raman and infrared", "gruneisen_parameter": 1.2, "slope_cm-1_per_GPa": 3.2, "kinetic_energy_and_motion": "Sb 99%"}, {"frequency_cm-1": 207, "symmetry": "B2", "allowed_in": "Raman and infrared", "gruneisen_parameter": 1.47, "slope_cm-1_per_GPa": 5.3, "kinetic_energy_and_motion": "Ga 64%, Sb 35%; stretches Ga–Sb"}, {"frequency_cm-1": 209, "symmetry": "B1", "allowed_in": "Raman and infrared", "gruneisen_parameter": 1.58, "slope_cm-1_per_GPa": 5.8, "kinetic_energy_and_motion": "Ga 61%, Sb 39%; stretches Ga–Sb"}, {"frequency_cm-1": 213, "symmetry": "A1", "allowed_in": "Raman and infrared", "gruneisen_parameter": 1.25, "slope_cm-1_per_GPa": 4.7, "kinetic_energy_and_motion": "Ga 72%, Sb 27%; stretches Ga–Sb"}, {"frequency_cm-1": 294, "symmetry": "A1", "allowed_in": "Raman and infrared", "gruneisen_parameter": 1.56, "slope_cm-1_per_GPa": 8.0, "kinetic_energy_and_motion": "Al 84%, Sb 16%; stretches Al–Sb"}, {"frequency_cm-1": 295, "symmetry": "A2", "allowed_in": "Raman", "gruneisen_parameter": 1.56, "slope_cm-1_per_GPa": 8.1, "kinetic_energy_and_motion": "Al 83%, Sb 17%; stretches Al–Sb"}, {"frequency_cm-1": 300, "symmetry": "B2", "allowed_in": "Raman and infrared", "gruneisen_parameter": 1.45, "slope_cm-1_per_GPa": 7.6, "kinetic_energy_and_motion": "Al 86%; stretches Al–Sb"}, {"frequency_cm-1": 302, "symmetry": "B1", "allowed_in": "Raman and infrared", "gruneisen_parameter": 1.43, "slope_cm-1_per_GPa": 7.5, "kinetic_energy_and_motion": "Al 83%, Sb 17%; stretches Al–Sb"}, {"frequency_cm-1": 307, "symmetry": "A1", "allowed_in": "Raman and infrared", "gruneisen_parameter": 1.34, "slope_cm-1_per_GPa": 7.2, "kinetic_energy_and_motion": "Al 88%; stretches Al–Sb"}, {"frequency_cm-1": 308, "symmetry": "A2", "allowed_in": "Raman", "gruneisen_parameter": 1.31, "slope_cm-1_per_GPa": 7.0, "kinetic_energy_and_motion": "Al 83%, Sb 17%; stretches Al–Sb"}, {"frequency_cm-1": 316, "symmetry": "B2", "allowed_in": "Raman and infrared", "gruneisen_parameter": 1.23, "slope_cm-1_per_GPa": 6.8, "kinetic_energy_and_motion": "Al 82%, Sb 18%; stretches Al–Sb"}, {"frequency_cm-1": 316, "symmetry": "B1", "allowed_in": "Raman and infrared", "gruneisen_parameter": 1.17, "slope_cm-1_per_GPa": 6.5, "kinetic_energy_and_motion": "Al 82%, Sb 18%; stretches Al–Sb"}, {"frequency_cm-1": 318, "symmetry": "B2", "allowed_in": "Raman and infrared", "gruneisen_parameter": 1.14, "slope_cm-1_per_GPa": 6.3, "kinetic_energy_and_motion": "Al 86%; stretches Al–Sb"}, {"frequency_cm-1": 320, "symmetry": "A1", "allowed_in": "Raman and infrared", "gruneisen_parameter": 1.13, "slope_cm-1_per_GPa": 6.3, "kinetic_energy_and_motion": "Al 85%, Sb 15%; stretches Al–Sb"}, {"frequency_cm-1": 323, "symmetry": "A1", "allowed_in": "Raman and infrared", "gruneisen_parameter": 1.14, "slope_cm-1_per_GPa": 6.4, "kinetic_energy_and_motion": "Al 92%; stretches Al–Sb"}, {"frequency_cm-1": 327, "symmetry": "B2", "allowed_in": "Raman and infrared", "gruneisen_parameter": 1.12, "slope_cm-1_per_GPa": 6.4, "kinetic_energy_and_motion": "Al 98%; stretches Al–Sb"}], "bulk_modulus_GPa": 57, "percent_change_of_axes_for_1_percent_of_volume": {"a": 0.34, "b": 0.34, "c": 0.32}}, "structure": {"cell": {"a": 4.35, "b": 21.729, "c": 6.142}, "sites": [["Ga", "2a", 0, 0, 0], ["Al", "4d", 0, 0.1996, 0.0005], ["Al", "4d", 0, 0.4004, 0.0001], ["Sb", "2b", 0, 0.5, 0.7476], ["Sb", "4d", 0, 0.0994, 0.7503], ["Sb", "4d", 0, 0.2999, 0.7506]], "relaxed_in": "r²SCAN+rVV10", "starting_structure": "a calculated one from the Materials Project"}, "ground_state": {"method": "r²SCAN+rVV10", "program": "dft", "energy_above_hull_meV_per_atom": 1, "magnetic_order": "none"}, "notes_on_the_results": {"notes": ["A separate calculation of its harmonic spectrum, by frozen waves, found no imaginary mode at its own wavevectors."]}, "run_times": {"this_property": ["r²SCAN+rVV10 relaxation in a fixed cell, 6 runs (10 atoms, 200 k-points): from 9 s (1 step) to 22 s (4 steps) on 16 vCPUs (AMD EPYC), summing to 99 s.", "r²SCAN+rVV10 finite-difference Γ-point phonons with their ground state, 3 runs (10 atoms, 64 k-points): 61 to 71 s each on 16 vCPUs (AMD EPYC), summing to 3.3 min.", "Together these used 79 vCPU-minutes."]}}